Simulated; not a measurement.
{"formula": "Sr(VO)2(PO4)2", "space_group": "Fdd2", "property": "band gap and magnetic moments under pressure", "method": {"name": "r²SCAN+U (U = 1 eV on V), from cells of slightly less and more volume with the shape and atoms relaxed, at 0 K", "program": "dft", "known_error": "In our tests of r²SCAN on nine mostly stiff crystals without moments, the gap's dE/d ln V was on average 1.0 eV from the measured one and its dE/dP 7 meV per GPa, though a soft crystal's error per GPa can be many times that, and those tests say nothing of a magnet's slopes."}, "notes": ["The remaining notes are on the crystal's structure and ground state.", "r²SCAN+U can choose the wrong magnetic order, or give one to a crystal that really has none.", "A U can give moments to a compound with one d electron that really has none, as it does the metal SrVO₃, and VO₂, whose ions really pair."], "caution": "The crystal's structure or ground state is in some doubt; see the notes after the results.", "values": {"gap_slope_with_pressure_meV_per_GPa": -22.5, "gap_slope_with_log_volume_eV": 2.57, "least_direct_gap_slope_with_log_volume_eV": 3.07, "log_moment_slope_with_log_volume": 0.33, "hydrostatic_bulk_modulus_GPa": 114}, "structure": {"cell": {"a": 11.894, "b": 15.987, "c": 7.257}, "sites": [["Sr", "8a", 0, 0, 0], ["V", "16b", 0.1108, 0.1185, 0.6052], ["P", "16b", 0.0001, 0.2094, 0.9949], ["O", "16b", 0.002, 0.084, 0.4934], ["O", "16b", 0.0102, 0.151, 0.8274], ["O", "16b", 0.0132, 0.3469, 0.6659], ["O", "16b", 0.103, 0.2324, 0.485], ["O", "16b", 0.1055, 0.2654, 0.0053]], "relaxed_in": "r²SCAN+U (U = 1 eV on V)", "starting_structure": "a measured one from the Crystallography Open Database"}, "ground_state": {"method": "r²SCAN+U", "program": "dft", "energy_above_hull_meV_per_atom": 0, "band_gap_eV": 1.64, "magnetic_order": "ferromagnetic", "kind_of_order_is_decided_in_this_method": false}, "notes_on_the_results": {"notes": ["With 2% less and more volume (steps of 0.02 in ln V), and the shape and atoms relaxed, in the same magnetic order, the pressure changes by +2.38 and −2.18 GPa, which is a bulk modulus of 114 GPa. Each 1% of volume changes a by 0.57%, b by 0.28% and c by 0.15%.", "The r²SCAN+U gap changes by −52 meV when squeezed and by +50 meV when stretched, so dE/d ln V is 2.57 eV and dE/dP is −22.5 meV per GPa.", "The least direct gap changes by −62 meV when squeezed and by +60 meV when stretched, so its dE/d ln V is 3.07 eV and its dE/dP is −26.9 meV per GPa.", "The integral of the spin density's size, which is 0.18 μB per atom, changes by −0.67% when squeezed and by +0.65% when stretched, so d ln m/d ln V is 0.33. The net moment doesn't change.", "The remaining notes are on the crystal's structure and ground state.", "The magnetic order is undecided, since the lowest states are too close to rank with confidence.", "The gap depends on the order: in r²SCAN+U and on the same k-points, another state, with opposed spins and no net moment, has a gap that is 0.12 eV wider."]}, "run_times": {"this_property": ["r²SCAN+U relaxation in a fixed cell, 6 runs (30 atoms, 135 k-points, spin-polarised): from 77 s (2 steps) to 2.6 min (6 steps) on 16 vCPUs (AMD EPYC), summing to 11 min.", "r²SCAN+U single point with band energies, 3 runs (30 atoms, 135 k-points, bands at 41 k-points, spin-polarised): 56 to 59 s each on 16 vCPUs (AMD EPYC), summing to 2.9 min.", "Together these used 3.7 vCPU-hours."]}}